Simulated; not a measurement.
{"formula": "Cu5Ga", "space_group": "R32", "property": "optical response and colour of a metal", "method": {"name": "r²SCAN", "program": "dft", "known_error": "In our tests on 21 metals, its reflectance near 633 nm missed the measured one by 4 percentage points in the median, but by 19 to 28 in copper, TiN and AuAl₂, and in an earlier test by 38 in VN."}, "notes": ["The spectrum is that of independent particles, without local fields or spin–orbit coupling. The free electrons' damping isn't calculated, but taken as 0.1 eV. The transitions between bands are smeared by 0.1 eV, and their lifetimes, which would smooth peaks and dips, are left out.", "A reflectance is a flat surface's at normal incidence, and the colour is that of its mirror reflection in daylight. They and ε are means over polarisations. The film is free-standing and has that mean ε, and the sunlight is AM1.5G. The sphere is far smaller than the wavelength, and a value for a range is a mean over photon energy.", "r²SCAN puts the filled d bands of Cu too high, so any transitions from them begin too low, in a true metal by some tenths of an eV.", "The lowest plasmon is taken as the first energy at which ε₁ rises through zero with an ε₂ under 2, or under 5 if that zero is sharp. The strongest peak of energy loss can lie far higher. Over 8 eV ε₁ often grazes zero, so the plasmon can be many eV wide, and another zero could have counted. Its energy hasn't been tested against measurement."], "values": {"unscreened_plasma_energy_of_free_electrons_eV": 7.75, "least_unscreened_plasma_energy_over_polarisations_eV": 7.47, "polarisation_of_plasmon_and_onset": "none, as they are those of the mean ε", "lowest_plasmon_eV": 13.41, "interband_onset_eV": null, "reflectance_percent": {"450 nm": 60, "550 nm": 74, "633 nm": 83, "650 nm": 84}, "permittivity_at_633_nm": {"ε1": -19, "ε2": 9.2}, "interband_ε2": {"0.5 eV": 51, "0.75 eV": 13, "1 eV": 36, "1.25 eV": 33, "1.5 eV": 29, "2 eV": 8.1, "3 eV": 7.2, "5 eV": 6.8}, "plasmonic_quality_−ε1/ε2_at_633_nm": 2.0, "colour_CIELAB": {"L*": 89, "a*": 3, "b*": 12, "C*": 12}, "sunlight_absorbed_by_an_opaque_piece_percent": 22, "daylight_through_a_10_nm_film_percent": 36, "width_of_hyperbolic_range_eV": 0.0, "absorption_of_a_small_sphere_in_water_um2_per_um3": {"400 to 700 nm": 23, "700 to 1350 nm": 2.2}, "mean_interband_ε2_from_800_to_2500_nm": 29}, "structure": {"cell": {"a": 4.431, "c": 12.585}, "sites": [["Cu", "6c", 0, 0, 0.1665], ["Cu", "9d", 0.6675, 0, 0], ["Ga", "3b", 0, 0, 0.5]], "relaxed_in": "r²SCAN", "starting_structure": "a calculated one, made by putting other elements into a structure from the Materials Project or the Crystallography Open Database and relaxing it with the learned potential PET-OMat"}, "ground_state": {"method": "r²SCAN", "program": "dft", "energy_above_hull_meV_per_atom": 0, "magnetic_order": "none"}, "notes_on_the_results": {"notes": ["The free electrons' plasma energy is 7.75 eV (7.5 across c and 8.3 along c). With the transitions between bands, the lowest plasmon lies at 13.41 eV, where the mean ε₁ rises through zero and ε₂, with the free electrons' part, is 1.2.", "Up to 8 eV, the mean ε₂ of the transitions between bands has a local peak of 37 at 1.1 eV. It is already over 1 at 0.3 eV, the lowest energy that is looked at, so no onset is given. A clear window, in which it stays under 1 just above the plasmon, is looked for only where the plasmon lies under 5 eV.", "At 633 nm, depending on the polarisation, it reflects 82% across c and 85% along c, a contrast of 2 points by the unrounded values.", "The absorption of a small sphere of it in water has no strong, clear peak between 0.5 and 5 eV, but rises to 66 μm² per μm³ by 5 eV. The sphere's plasmon needs ε₁ near −3.5 and a small ε₂.", "From 4.71 eV to 5.03 eV, ε₁ is negative for one polarisation and positive for another. But to count as hyperbolic it has to be larger in size than ε₂ in both, and no such range is 0.05 eV wide. Within that stretch it comes nearest at 4.88 eV, where ε is −1.1 + 6.8i across c and 0.18 + 6.2i along c."]}, "run_times": {"this_property": ["r²SCAN single point with independent-particle optics (6 atoms, 800 k-points, 79 bands, k·p interpolation between the k-points): 55 s on 4 vCPUs (AMD EPYC)."]}}